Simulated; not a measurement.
{"formula": "Ca4PdN2", "space_group": "Cmcm", "property": "band gap", "method": {"name": "HSE06, without phonons or spin–orbit coupling, but for the values that name the coupling", "program": "dft", "known_error": "In our tests on nine compounds of Pd, Pt or Ir without moments, none an oxide, fluoride or chloride, HSE06 missed the measured gap by 0.3 eV on average, either way."}, "notes": ["HSE06's band edges were sought on its k-mesh, at points where the ground state's bands lie at or near their edges, and where its own levels pointed to a narrower gap. So a place that symmetry doesn't fix is usually taken from those bands, and is only rough.", "Coordinates of k are in the reciprocal axes of the conventional cell."], "values": {"band_gap_eV": 0.76, "gap_type": "indirect", "valence_top_at": "near k = (0.49, 0, 0.01)", "conduction_bottom_at": "near k = (0, 0.8, 0)", "least_direct_gap_eV": 0.88, "least_direct_gap_at": "near k = (0.49, 0, 0.01)", "band_gap_with_spin_orbit_eV": 0.76}, "structure": {"cell": {"a": 3.675, "b": 12.082, "c": 12.311}, "sites": [["Ca", "4a", 0, 0, 0], ["Ca", "4c", 0, 0.4398, 0.25], ["Ca", "8f", 0, 0.2617, 0.5999], ["Pd", "4c", 0, 0.1223, 0.25], ["N", "8f", 0, 0.3637, 0.0697]], "relaxed_in": "r²SCAN", "starting_structure": "a calculated one from the Alexandria database"}, "ground_state": {"method": "r²SCAN", "program": "dft", "energy_above_hull_meV_per_atom": 66, "band_gap_eV": 0.73, "magnetic_order": "none"}, "notes_on_the_results": {"notes": ["Spin–orbit coupling doesn't change the gap in r²SCAN on this structure, and so is taken not to change HSE06's."]}, "run_times": {"this_property": ["HSE06 single point with band energies (14 atoms, 96 k-points, bands at 3 k-points): 90 s on 16 vCPUs (AMD EPYC).", "HSE06 single point (14 atoms, 96 k-points): 4.2 min on 16 vCPUs (AMD EPYC).", "r²SCAN+SOC single point with band energies (14 atoms, 80 k-points, with a search for the band edges over many further k-points): 33 s on 16 vCPUs (AMD EPYC).", "Together these used 1.7 vCPU-hours.", "Of these, the runs added for a study of the band edges with spin–orbit coupling (methods run: r²SCAN+SOC) used 8.8 vCPU-minutes.", "A calculation may also rest on runs that weren't added for it."]}}